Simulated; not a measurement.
{"formula": "Ta3VW6", "space_group": "P2_1/m", "property": "relaxed structure and formation energy", "method": {"name": "r²SCAN", "program": "dft", "known_error": "On alloys and other crystals with few anions or none in our tests, it missed measured formation enthalpies by 0.05 eV per atom and volumes by 1.5% on average. Its competing phases and elements may have used any of our builds. Put on one zero, their energies agreed within 0.13 meV per atom in nine of ten, but about one magnetic run in fifty ended in another state."}, "notes": ["A learned potential took the relaxation's first steps, and DFT finished it. No distortion of lower symmetry was looked for, except any that an order of spins or orbitals brings, so the crystal may be unstable against one.", "The values with spin–orbit coupling rest on a further run, with no atom moved. All the others leave it out.", "The hull is built from a list of measured and predicted phases of these elements, in the same method. Most of those were relaxed by a learned potential and then loosely by DFT, which in a few left the potential's cell as it was.", "In our tests the cohesive energies of 22 transition metals missed by 0.4 eV per atom on average, and a compound carries its elements' errors in proportion.", "The states at the Fermi level are averaged over about 0.1 eV.", "A label such as Ta1 counts that element's sites, in the structure's order.", "The formation energy is relative to bcc Ta, bcc V and bcc W.", "Our list of phases has no other structure of this formula, so none was compared."], "structure": {"cell": {"a": 7.811, "b": 4.5, "c": 9.549, "beta": 105.78}, "sites": [["Ta", "2e", 0.0517, 0.25, 0.4015], ["Ta", "2e", 0.2507, 0.25, 0.0006], ["Ta", "2e", 0.8479, 0.25, 0.7979], ["V", "2e", 0.4507, 0.25, 0.5984], ["W", "2e", 0.1564, 0.25, 0.6986], ["W", "2e", 0.3585, 0.25, 0.3062], ["W", "2e", 0.5463, 0.25, 0.8969], ["W", "2e", 0.6489, 0.25, 0.2019], ["W", "2e", 0.741, 0.25, 0.4974], ["W", "2e", 0.9475, 0.25, 0.1015]], "relaxed_in": "r²SCAN", "before_relaxation": {"source": "a calculated one from the Alexandria database", "space_group": "P2_1/m", "cell": {"a": 7.855, "b": 4.524, "c": 9.593, "beta": 105.53}, "sites": [["Ta", "2e", 0.0517, 0.25, 0.4014], ["Ta", "2e", 0.2508, 0.25, 0.0007], ["Ta", "2e", 0.8481, 0.25, 0.7978], ["V", "2e", 0.4507, 0.25, 0.5984], ["W", "2e", 0.1564, 0.25, 0.6987], ["W", "2e", 0.3582, 0.25, 0.3061], ["W", "2e", 0.5467, 0.25, 0.8969], ["W", "2e", 0.6489, 0.25, 0.2019], ["W", "2e", 0.7411, 0.25, 0.4976], ["W", "2e", 0.9474, 0.25, 0.1013]]}}, "values": {"formation_energy_eV_per_atom": -0.084, "energy_above_hull_meV_per_atom": 40, "cohesive_energy_eV_per_atom": 7.72, "band_gap_eV": 0.0, "states_at_fermi_level_per_eV_per_atom": 0.5, "unenhanced_sommerfeld_coefficient_mJ_per_K2_per_mol_of_atoms": 1.17, "density_g_per_cm3": 17.45, "volume_Å3_per_atom": 16.15, "magnetic_order": "none", "formation_energy_with_spin_orbit_eV_per_atom": -0.078, "band_gap_with_spin_orbit_eV": 0.0, "states_at_fermi_level_with_spin_orbit_per_eV_per_atom": 0.5, "dimensions_of_bonding": 3, "is_polar": false, "nearest_neighbours_Å": {"V–W": 2.69, "W–W": 2.71, "Ta–W": 2.73}, "neighbours": {"Ta1": "9 W (8 at 2.73 to 2.82 and 1 at 3.20 Å), 1 V at 3.17 Å and 4 Ta at 3.18 Å", "Ta2": "11 W (8 at 2.75 to 2.81 and 3 at 3.18 to 3.20 Å) and 3 Ta (2 at 3.19 and 1 at 3.21 Å)", "Ta3": "8 W at 2.76 to 2.82 Å, 1 V at 3.17 Å and 5 Ta (2 at 3.18, 2 at 3.19 and 1 at 3.21 Å)", "V": "10 W (8 at 2.69 to 2.74 and 2 at 3.18 Å), 2 V at 3.16 Å and 2 Ta at 3.17 Å", "W1": "1 V at 2.72 Å, 5 Ta at 2.73 to 2.82 Å and 8 W (2 at 2.74 and 6 at 3.12 to 3.29 Å)", "W2 and W5": "3 V at 2.69 to 2.72 Å, 7 W (1 at 2.71 to 2.72 and 6 at 3.05 to 3.29 Å) and 4 Ta at 2.76 to 2.82 Å", "W3": "9 W at 2.74 to 3.21 Å, 1 V at 2.74 Å and 4 Ta (1 at 2.75 and 3 at 2.77 Å)", "W4": "8 W at 2.71 to 2.80 Å, 2 V at 3.18 Å and 4 Ta (1 at 3.18 and 3 at 3.20 Å)", "W6": "7 W (1 at 2.75 and 6 at 3.19 to 3.27 Å) and 7 Ta at 2.75 to 2.79 Å"}, "lowest_mixture_of_other_formulas": [{"formula": "TaW2", "space_group": "I4/mmm", "share_of_atoms": 0.75, "formation_energy_eV_per_atom": -0.119, "structure_is_from": "OQMD"}, {"formula": "Ta2V3W", "space_group": "R-3m", "share_of_atoms": 0.15, "formation_energy_eV_per_atom": -0.171, "structure_is_from": "Alexandria"}, {"formula": "VW3", "space_group": "Fm-3m", "share_of_atoms": 0.1, "formation_energy_eV_per_atom": -0.092, "structure_is_from": "the Materials Project"}], "energy_above_that_mixture_meV_per_atom": 40}, "notes_on_the_results": {"notes": ["No lower state came from starting with parallel or opposed spins."]}, "run_times": {"relaxation_and_ground_state": ["The learned potential PET-OMat, first guess at the structure, which DFT may not use (20 atoms): 12 s on 4 vCPUs (AMD EPYC).", "r²SCAN single point (20 atoms, 32 k-points, spin-polarised): 63 s on 4 vCPUs (Intel Xeon).", "r²SCAN single point, 13 runs: from 9 s (20 atoms, 120 k-points, light settings) to 2.2 min (40 atoms, 60 k-points, spin-polarised, light settings) on 16 vCPUs, summing to 8.6 min.", "r²SCAN relaxation, 2 runs (20 atoms): 19 s (120 k-points, 5 steps) and 55 s (280 k-points, 4 steps) on 16 vCPUs (Intel Xeon).", "r²SCAN single point with band energies (20 atoms, 144 k-points, bands at 213 k-points): 26 s on 16 vCPUs (AMD EPYC).", "r²SCAN single point with density of states (20 atoms, 72 k-points, 576-point k-mesh for the density of states): 27 s on 16 vCPUs (AMD EPYC).", "r²SCAN+SOC single point with density of states (20 atoms, 72 k-points, 576-point k-mesh for the density of states): 66 s on 16 vCPUs (AMD EPYC).", "Together these used 3.2 vCPU-hours."]}}